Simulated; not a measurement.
{"formula": "V2Mo2Al", "space_group": "C2/m", "property": "electric field gradients and quadrupole couplings", "method": {"name": "r²SCAN", "program": "dft", "known_error": "In our tests on 74 crystals, none a known magnet or with a U, 83 quadrupole couplings lay typically 10% from the measured ones, but small ones can be far off, and in four salts with nearly degenerate d orbitals Fe's Mössbauer splittings were mostly 1.6 to 3 times too large."}, "notes": ["The gradients are for atoms at rest. Vzz is the tensor's principal value of largest size. A coupling is the size of eQVzz/h, for the isotope's tabulated quadrupole moment Q (Stone, IAEA, INDC(NDS)-0833, 2021).", "The gradients are those of the magnetic state, whose order, uneven filling of the orbitals or slight distortion can give a site a gradient or an asymmetry that the structure's symmetry forbids. Where it makes a site's atoms differ, the largest is given. An NQR line leaves out the hyperfine field of that order, which would split it."], "caution": "Some of these results are doubtful; see the notes after them.", "values": {"sites": {"V": {"Vzz_1e21_V_per_m2": 1.53, "asymmetry": 0.65, "isotope": "51V", "quadrupole_coupling_size_MHz": 1.92, "highest_NQR_line_MHz": 0.394}, "Mo": {"Vzz_1e21_V_per_m2": 3.46, "asymmetry": 0.14, "isotope": "95Mo", "quadrupole_coupling_size_MHz": 1.84, "highest_NQR_line_MHz": 0.55}, "Al": {"Vzz_1e21_V_per_m2": 1.53, "asymmetry": 0.35, "Vzz_axis": "towards a neighbouring Al", "isotope": "27Al", "quadrupole_coupling_size_MHz": 5.43, "highest_NQR_line_MHz": 1.59}}}, "structure": {"cell": {"a": 12.925, "b": 4.31, "c": 2.644, "beta": 97.94}, "sites": [["V", "4i", 0.3989, 0, 0.5669], ["Mo", "4i", 0.1987, 0, 0.8036], ["Al", "2a", 0, 0, 0]], "relaxed_in": "r²SCAN", "starting_structure": "a calculated one from the Alexandria database"}, "ground_state": {"method": "r²SCAN", "program": "dft", "energy_above_hull_meV_per_atom": 99, "magnetic_order": "antiferromagnetic", "kind_of_order_is_decided_in_this_method": false}, "notes_on_the_results": {"notes": ["By Löwdin's projections, Al's p orbital along the axis of Vzz holds 0.77 electrons, and the two across it 0.93 each on average. These counts move charge from anions to cations, so they compare only between sites with like neighbours, and to about 0.03 electron. In our tests an imbalance of under 0.2 electron followed the gradient poorly.", "At V and Mo, a coarser mesh of k-points may change the gradient by up to a quarter, or by 0.04 × 10²¹ V/m² where it is small.", "The remaining notes are on the crystal's structure and ground state.", "The magnetic order is undecided, since the lowest states are too close to rank with confidence. Only some starts reach its moments, and DFT often gives such a metal moments that the real one lacks, so this one's may not be real."]}, "run_times": {"this_property": ["r²SCAN single point with electric field gradients, 2 runs (10 atoms, spin-polarised): 84 s (1,350 k-points) and 2.7 min (3,072 k-points) on 16 vCPUs (Intel Xeon).", "r²SCAN single point (10 atoms, 672 k-points, spin-polarised): 47 s on 16 vCPUs (Intel Xeon).", "Together these used 79 vCPU-minutes."]}}